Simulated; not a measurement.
{"formula": "TlSrF5", "space_group": "C2/c", "property": "band gap", "method": {"name": "HSE06, without phonons or spin–orbit coupling, but for the values that name the coupling", "program": "dft"}, "notes": ["The change that spin–orbit coupling makes to the gap is from HSE06 made self-consistent with it.", "Coordinates of k are in the reciprocal axes of the conventional cell."], "caution": "The crystal's structure or ground state is in some doubt; see the notes after the results.", "structure": {"cell": {"a": 9.857, "b": 7.09, "c": 8.39, "beta": 115.16}, "sites": [["Tl", "4a", 0, 0, 0], ["Sr", "4e", 0, 0.4597, 0.25], ["F", "4e", 0, 0.1041, 0.25], ["F", "8f", 0.0075, 0.3059, 0.9707], ["F", "8f", 0.2343, 0.0166, 0.6206]], "relaxed_in": "r²SCAN", "starting_structure": "a calculated one from the Alexandria database"}, "values": {"band_gap_eV": 5.15, "gap_type": "indirect", "valence_top_at": "zone-boundary point k = (0.5, 0.5, 0)", "conduction_bottom_at": "Γ", "least_direct_gap_eV": 5.29, "least_direct_gap_at": "Γ", "band_gap_with_spin_orbit_eV": 5.13, "least_direct_gap_with_spin_orbit_eV": 5.26}, "ground_state": {"method": "r²SCAN", "program": "dft", "energy_above_hull_meV_per_atom": 79, "band_gap_eV": 3.9, "band_gap_with_spin_orbit_eV": 3.88, "magnetic_order": "none"}, "notes_on_the_results": {"notes": ["The remaining notes are on the crystal's structure and ground state.", "The crystal lies 79 meV per atom above another structure of this formula, one built by analogy with a form of BaYF₅, in space group C2/c too but with its atoms arranged differently."], "on_the_method": {"known_error": "In our tests on ten ionic halides to which it gave 4 to 6 eV, HSE06 was 1.1 to 2.6 eV narrower than the measured band gap."}}, "run_times": {"this_property": ["HSE06 single point with band energies (14 atoms, 18 k-points, bands at 6 k-points): 14 s on 16 vCPUs (Intel Xeon).", "HSE06 single point (14 atoms, 16 k-points): 20 s on 16 vCPUs (Intel Xeon).", "HSE06+SOC single point (14 atoms, 16 k-points): 89 s on 16 vCPUs (Intel Xeon).", "Together these used 33 vCPU-minutes."]}}